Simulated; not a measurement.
{"formula": "La2Zn4Al3Sn", "space_group": "P-4m2", "property": "plasma frequency and Fermi velocity", "method": {"name": "r²SCAN", "program": "The DFT code and BoltzTraP2 26.3.1", "known_error": "In our tests on 28 metals, its plasma frequencies missed the measured ones by 13% in the median and were mostly too high, most of all in the magnets Fe and FeSn, at 1.7 and 2.6 times the measured."}, "notes": ["BoltzTraP2 interpolated the bands from 654 irreducible k-points. The sums over the Fermi surface are at 300 K, without spin–orbit coupling. The plasma frequency is Drude's, unscreened. All electrons are taken to have one mean free path λ, which isn't calculated. Correlations that make electrons heavier are left out."], "structure": {"cell": {"a": 4.373, "c": 10.812}, "sites": [["La", "2g", 0, 0.5, 0.2402], ["Zn", "1a", 0, 0, 0], ["Zn", "1b", 0.5, 0.5, 0], ["Zn", "2g", 0, 0.5, 0.6469], ["Al", "1c", 0.5, 0.5, 0.5], ["Al", "2g", 0, 0.5, 0.8758], ["Sn", "1d", 0, 0, 0.5]], "relaxed_in": "r²SCAN", "starting_structure": "a calculated one from the Alexandria database"}, "values": {"plasma_frequency_eV": 3.73, "rms_fermi_velocity_1e5_m_per_s": 6.53, "resistivity_times_mean_free_path_1e-16_ohm_m2": 25.6, "lowest_plasma_frequency_eV": 2.44, "highest_plasma_frequency_eV": 4.23, "resistivity_times_mean_free_path_along_best_axis_1e-16_ohm_m2": 21.0, "resistivity_times_mean_free_path_along_worst_axis_1e-16_ohm_m2": 45.8}, "ground_state": {"method": "r²SCAN", "program": "dft", "energy_above_hull_meV_per_atom": 34, "magnetic_order": "none"}, "notes_on_the_results": {"notes": ["The plasma frequency is 4.23 eV in the ab plane and 2.44 along c, with a root mean square of 3.73. On their own k-mesh, these sums have 0.26 states per eV and atom at the Fermi level.", "The resistivity times λ is 21.0 × 10⁻¹⁶ Ω m² in the ab plane and 45.8 along c, with a harmonic mean of 25.6."]}, "run_times": {"this_property": ["r²SCAN single point with band energies (10 atoms, 256 k-points, bands at 50 k-points): 22 s on 4 vCPUs (AMD EPYC).", "r²SCAN single point with band energies, 6 runs (10 atoms, 256 k-points): from 11 s (bands at 105 k-points) to 22 s (bands at 654 k-points) on 16 vCPUs (AMD EPYC), summing to 1.7 min.", "BoltzTraP2, band interpolation and Boltzmann transport, 4 runs (10 atoms, 6 bands): from 4 s (50 irreducible k-points) to 9 s (252 irreducible k-points) on 4 vCPUs, summing to 27 s.", "Together these used 31 vCPU-minutes."]}}